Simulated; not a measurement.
{"formula": "Sr3Ga3SbSi2O14", "space_group": "P321", "property": "lattice thermal conductivity", "of": {"temperature_K": 600}, "method": {"name": "the phonons' Boltzmann equation with three-phonon, four-phonon and isotope scattering, and wave-like tunnelling between branches, on forces from r²SCAN", "program": "The DFT code, phono3py 4.13 and FourPhonon 1.3, with our own scripts for the force constants", "known_error": "In our test of r²SCAN near 300 K on 7 crystals with such strongly damped phonons, it was typically a factor of 1.4 from the measured value, and mostly too low."}, "notes": ["The crystal is taken as perfectly ordered, and any mixing of its elements on one kind of site, as in a solid solution, would usually lower the conductivity, and greatly if their masses differ widely.", "The conductivity is a mean over directions, for the perfect lattice as it is at 0 K, whether or not that survives to this temperature.", "The force constants were fitted to the forces in 62 randomly displaced supercells, with Born charges found by perturbation theory with r²SCAN.", "The strongest bonds set the cubic forces' share, which says little of a loosely held atom.", "The carriers' medians are weighted by the heat that each mode carries, and that of the free path needn't be the product of the other two. These medians follow whichever modes still carry the heat, so more scattering can raise them.", "Branches are counted from the lowest at each wavevector.", "The phonons' mesh has 225 wavevectors, and a listed mode's share of the heat is that of all its equivalent wavevectors together. The modes nearest Γ also stand for the longer waves that the mesh misses, so their shares, and those of the lowest frequencies, depend on the mesh. The four-phonon rates are sampled at random, so the lifetime and share of a mode that is scattered mostly that way can be far off.", "Tunnelling between branches is in the conductivity, and is left out of the shares of the heat and of the medians.", "The grains' walls are taken to scatter every phonon. The values by axis within one grain have the bulk crystal's tunnelling.", "An element's sites are numbered in the order in which the structure lists them.", "Wavevectors q are in the reciprocal axes of the conventional cell.", "The values leave out spin–orbit coupling.", "The remaining notes are on the crystal's structure and ground state.", "The gap in r²SCAN is typically 20 to 30% too narrow, by our tests."], "caution": "Some of these results are doubtful; see the notes after them.", "values": {"conductivity_W_per_m_K": 1.3, "conductivity_by_axis_W_per_m_K": {"a": 1.1, "b": 1.1, "c": 1.6}, "isotopically_pure_conductivity_W_per_m_K": 1.3, "conductivity_in_100_nm_grains_W_per_m_K": 1.2, "conductivity_by_axis_within_one_100_nm_grain_W_per_m_K": {"a": 1.1, "b": 1.1, "c": 1.5}, "frequency_below_which_heat_is_carried_in_100_nm_grains_cm-1": {"50%": 70, "90%": 453}, "percent_of_heat_by_the_lowest_three_branches_in_100_nm_grains": 55, "lattice_thermal_diffusivity_mm2_per_s": 0.45, "isochoric_heat_capacity_MJ_per_m3_K": 2.84, "heat_carriers": {"median_free_path_nm": 3.2, "median_speed_km_per_s": 2.5, "median_lifetime_ps": 1.2, "percent_of_heat_capacity_that_carries_half_the_heat": 0.97}, "frequency_below_which_heat_is_carried_cm-1": {"50%": 61, "90%": 344}, "percent_of_heat_by_frequency_cm-1": {"0 to 100": 65, "100 to 200": 14, "200 to 300": 9, "300 to 400": 3, "400 to 500": 1, "500 to 600": 4, "600 to 700": 1, "over 700": 4}, "percent_of_heat_by_branch": {"1": 20, "2": 31, "3": 7, "4": 3, "5": 3, "6": 1, "7 to 69": 35}, "modes_that_carry_the_most_heat": [{"branch": 2, "at": "q = (1/5, 0, 0)", "equivalent_wavevectors": 6, "frequency_cm-1": 31, "speed_km_per_s": 3.1, "lifetime_ps": 6.5, "percent_of_heat": 7.0}, {"branch": 1, "at": "q = (1/5, 0, 0)", "equivalent_wavevectors": 6, "frequency_cm-1": 28, "speed_km_per_s": 2.9, "lifetime_ps": 7.1, "percent_of_heat": 6.5}, {"branch": 2, "at": "q = (1/5, 0, 1/9)", "equivalent_wavevectors": 6, "frequency_cm-1": 39, "speed_km_per_s": 3.1, "lifetime_ps": 5.2, "percent_of_heat": 4.3}, {"branch": 2, "at": "q = (0, 0, 1/9)", "equivalent_wavevectors": 2, "frequency_cm-1": 26, "speed_km_per_s": 3.3, "lifetime_ps": 11, "percent_of_heat": 3.7}, {"branch": 2, "at": "q = (0, 1/5, 1/9)", "equivalent_wavevectors": 6, "frequency_cm-1": 37, "speed_km_per_s": 2.8, "lifetime_ps": 5.1, "percent_of_heat": 3.6}, {"branch": 1, "at": "q = (0, 1/5, 1/9)", "equivalent_wavevectors": 6, "frequency_cm-1": 35, "speed_km_per_s": 2.9, "lifetime_ps": 4.2, "percent_of_heat": 3.0}, {"branch": 3, "at": "q = (0, 0, 1/9)", "equivalent_wavevectors": 2, "frequency_cm-1": 47, "speed_km_per_s": 6.1, "lifetime_ps": 2.7, "percent_of_heat": 3.0}, {"branch": 1, "at": "q = (0, 0, 1/9)", "equivalent_wavevectors": 2, "frequency_cm-1": 24, "speed_km_per_s": 3.4, "lifetime_ps": 7.9, "percent_of_heat": 2.8}], "heat_capacity_weighted_anharmonic_linewidth_percent_of_frequency": 5.9, "cubic_forces_at_classical_thermal_displacements_percent_of_harmonic": 21, "four_phonon_percent_of_heat_carrying_phonons_scattering": 27, "tunnelling_percent_of_conductivity": 50}, "structure": {"cell": {"a": 8.286, "c": 5.091}, "sites": [["Sr", "3e", 0.4324, 0, 0], ["Ga", "3f", 0.7493, 0, 0.5], ["Sb", "1a", 0, 0, 0], ["Si", "2d", "1/3", "2/3", 0.4674], ["O", "2d", "1/3", "2/3", 0.7812], ["O", "6g", 0.094, 0.2223, 0.7711], ["O", "6g", 0.1681, 0.6952, 0.3348]], "relaxed_in": "r²SCAN", "starting_structure": "a calculated one from the Materials Cloud three-dimensional crystals database, as copied in the data set Massive Atomic Diversity"}, "ground_state": {"method": "r²SCAN", "program": "dft", "energy_above_hull_meV_per_atom": 0, "magnetic_order": "none"}, "notes_on_the_results": {"notes": ["The conductivity would be 27% higher without four-phonon scattering, and unchanged in the relaxation-time approximation.", "Our own correction for the longest sound waves, which phono3py's mesh samples poorly, gives 7% of the conductivity.", "Tunnelling isn't calculated again for the mean values without four-phonon scattering, with one isotope of each element and in grains, but is held at 0.64 W/(m K).", "By the fitted force constants, the lowest optical mode at Γ is 58 cm⁻¹, with 70% of its kinetic energy on O (65% on O3) and 22% on Sr; and the lowest mode of the waves that double the cell, at M, is 59 cm⁻¹, moving the atoms mostly along c, with 36% of its kinetic energy on O (27% on O2), 27% on Sb, 22% on Ga and 14% on Sr.", "At 600 K its phonons are strongly damped. Heat then also shifts their frequencies, which is left out, and can change the value by a third or more.", "A separate calculation of its harmonic spectrum, by frozen waves, found no imaginary mode at its own wavevectors."]}, "run_times": {"this_property": ["Drawing of randomly displaced supercells: 2 s on 4 vCPUs (AMD EPYC).", "r²SCAN single point, 56 runs: from 10 s (92 atoms, 3 k-points) to 34 s (115 atoms, 2×2×2 k-mesh) on 16 vCPUs (AMD EPYC), summing to 15 min.", "r²SCAN single point, 10 runs: from 21 s to 26 s (both of those: 69 atoms, 4 k-points) on 4 vCPUs (AMD EPYC), summing to 4.0 min.", "r²SCAN DFPT permittivity and Born charges with their ground state (23 atoms, 36 k-points, further k-points of its own for the field's response): 16 s on 16 vCPUs (AMD EPYC).", "phono3py and FourPhonon, phonon Boltzmann transport with three-phonon scattering and randomly sampled four-phonon processes, after a fit of force constants to given forces (23 atoms, 225 three-phonon q-points): 4.2 min on 16 vCPUs (AMD EPYC).", "Together these used 5.4 vCPU-hours."]}}